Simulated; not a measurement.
{"formula": "BaSrGa", "space_group": "C2/m", "property": "electric field gradients and quadrupole couplings", "method": {"name": "r²SCAN", "program": "dft", "known_error": "These runs use the DFT code's usual PAW data, as the ground state did."}, "notes": ["The gradients are for atoms at rest. Vzz is the tensor's principal value of largest size. A coupling is the size of eQVzz/h, for the isotope's tabulated quadrupole moment Q (Stone, IAEA, INDC(NDS)-0833, 2021)."], "caution": "Some of these results are doubtful; see the notes after them.", "structure": {"cell": {"a": 15.346, "b": 4.06, "c": 8.074, "beta": 105.28}, "sites": [["Ba", "4i", 0.1214, 0, 0.062], ["Sr", "4i", 0.1284, 0, 0.5619], ["Ga", "4i", 0.4977, 0, 0.275]], "relaxed_in": "r²SCAN", "starting_structure": "a calculated one from the Alexandria database"}, "values": {"sites": {"Ba": {"Vzz_1e21_V_per_m2": 6.54, "asymmetry": 0.67, "isotope": "137Ba", "quadrupole_coupling_size_MHz": 37.3, "highest_NQR_line_MHz": 20.0}, "Sr": {"Vzz_1e21_V_per_m2": -1.4, "asymmetry": 0.51, "isotope": "87Sr", "quadrupole_coupling_size_MHz": 10.3, "highest_NQR_line_MHz": 1.68}, "Ga": {"Vzz_1e21_V_per_m2": -2.1, "asymmetry": 0.13, "Vzz_axis": "at 55° to its shortest bond (to Sr)", "isotope": "69Ga", "quadrupole_coupling_size_MHz": 8.7, "highest_NQR_line_MHz": 4.36}}}, "ground_state": {"method": "r²SCAN", "program": "dft", "energy_above_hull_meV_per_atom": null, "magnetic_order": "ferromagnetic", "kind_of_order_is_decided_in_this_method": false}, "notes_on_the_results": {"notes": ["By Löwdin's projections in the DFT code, Ga's p orbital along the axis of Vzz holds 0.86 electrons, and the two across it 0.67 each on average. These counts move charge from anions to cations, so they compare only between sites with like neighbours, and to about 0.03 electron. In our tests an imbalance of under 0.2 electron followed the gradient poorly.", "At Ba and Sr, a coarser mesh of k-points may change the gradient by up to a quarter, or by 0.04 × 10²¹ V/m² where it is small.", "The remaining notes are on the crystal's structure and ground state.", "The magnetic order is undecided, since no order with opposed spins was tried. DFT often gives a metal weak moments that the real one lacks, so this one's may not be real.", "We don't give the energy above the hull, which is in doubt."]}, "run_times": {"this_property": ["r²SCAN single point with electric field gradients (6 atoms, 1,760 k-points, spin-polarised): 2.0 min on 16 vCPUs (Intel Xeon).", "r²SCAN single point with electric field gradients on a coarser k-mesh as a check (6 atoms, 864 k-points, spin-polarised): 85 s on 16 vCPUs (Intel Xeon).", "r²SCAN single point, 2 runs (6 atoms, 432 k-points, spin-polarised): 55 s to 3.5 min each on 16 vCPUs.", "Together these used 2.1 vCPU-hours."]}}